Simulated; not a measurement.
{"conductor": "TiN (rock salt)", "boundary": "Σ33 (441)[1-10] symmetric tilt boundary", "disorientation_deg": 20.1, "series": ["The resistance of grain boundaries in TiN (rock salt): symmetric tilt about [1-10]", "The resistance of the Σ33 (441)[1-10] symmetric tilt boundary in cubic conductors"], "method": "Landauer transmission at zero bias between two semi-infinite perfect crystals, from plane-wave PAW DFT in our DFT code, in r²SCAN, PBEsol and LAK (the meta-GGA of Lebeda, Aschebrock and Kümmel), all on one structure. The junction's potential comes from a slab of 272 atoms, with about 15 Å or more of each crystal, k-points that span 57 Å or more, Fermi–Dirac occupations at 300 K and no search for lower electronic states. Each crystal's potential comes from a bulk run of its own. The plane waves fade out smoothly around 510 eV in r²SCAN, 480 eV in PBEsol and 570 eV in LAK. The conductance per area, G, is averaged over the electrons' energies at 300 K, with the atoms at rest, and is summed over 152 inequivalent k-points in r²SCAN, which the program refined. With G₁ and G₂ the perfect crystals' ballistic conductances, the specific resistance is 1/G − (1/G₁ + 1/G₂)/2, a formula that takes the arriving electrons' directions to be randomised. 1 fΩ m² is 10⁻¹⁵ Ω m². In r²SCAN, PBEsol and LAK we left out the program's second self-consistent run, at 300 K and on refined k-points.", "structure_found_by": "The clean boundary is flat, ordered and at 0 K. 694 trials on interatomic potentials, ranked by the learned potential PET-MAD, proposed its forms, at the crystal's own composition. r²SCAN relaxed the best in a periodic bicrystal, whose boundaries are about 14 Å apart, and this is the lowest that ended soundly, or the simplest that ties with it. It was then set between two perfect crystals at r²SCAN's lattice, which were held at the offset of that bicrystal's grains, and r²SCAN relaxed the 20 Å between them again, in a slab with about 7 Å or more of each.", "tests": "On 15 ordered grain boundaries in 11 conductors, 25 Å of each crystal in the slab changed the resistance by at most 0.5%. Relaxing a region about 10 Å thicker around each of those boundaries changed its resistance by at most 2%. As a second code, SIESTA with TBtrans repeated 200 of our smaller ordered boundaries in PBEsol, on the same structures and by the same formula. Of those, 95 had a guest, and 183 were drawn at random. It gave no result on 2 more. Our DFT code's whole resistance differed from SIESTA's by a median 1.3%, and by at most 20%.", "lab_check": "We found no usable measurement of the resistance of a boundary or fault in such a compound. On elemental metals' clean boundaries this method missed its lab check, as in earlier studies, since real polycrystals resisted up to several times as much.", "doubts": ["Some of these results are doubtful; see the notes after them."], "results": {"r²SCAN": {"specific_resistance_fOhm_m2": 0.719, "conductance_per_fOhm_m2": 0.6657, "perfect_crystal's_ballistic_conductance_per_fOhm_m2": 1.28, "percent_of_channels_reflected": 47.9, "program's_estimate_of_the_k_sum's_error_in_the_conductance_percent": 0.7}, "PBEsol": {"specific_resistance_fOhm_m2": 0.722, "conductance_per_fOhm_m2": 0.6636, "perfect_crystal's_ballistic_conductance_per_fOhm_m2": 1.27, "percent_of_channels_reflected": 47.9, "program's_estimate_of_the_k_sum's_error_in_the_conductance_percent": 0.7}, "LAK": {"specific_resistance_fOhm_m2": 0.717, "conductance_per_fOhm_m2": 0.6674, "perfect_crystal's_ballistic_conductance_per_fOhm_m2": 1.28, "percent_of_channels_reflected": 47.8, "program's_estimate_of_the_k_sum's_error_in_the_conductance_percent": 0.7}}, "range_across_methods_as_percent_of_their_mean": 0.7, "resistivity_that_one_such_boundary_across_a_line_every_10_nm_would_add_uOhm_cm": {"r²SCAN": 7.19, "PBEsol": 7.22, "LAK": 7.17}, "copper_calculated_likewise": {"boundary": "Σ5 (210)[001] symmetric tilt boundary", "specific_resistance_fOhm_m2": {"r²SCAN": 0.142, "PBEsol": 0.14, "LAK": 0.146}, "this_boundary's_over_that": {"r²SCAN": 5.1, "PBEsol": 5.2, "LAK": 4.9}}, "the_boundary": {"about": "In r²SCAN, for the clean boundary in the periodic bicrystal. A bond joins unlike atoms within 2.64 Å. An atom is disturbed if its neighbours lie, as a root mean square, over a tenth of the shortest bond from their places in either grain.", "lattice_constants_A": [4.232, 4.232, 4.232], "energy_J_m2": 2.322, "excess_volume_A3_per_A2": 0.43, "repeat's_area_A2": 51.4, "the_boundary's_plane_is": "a glide plane", "disturbed_atoms_per_nm2": 46.7, "net_bonds_missing_per_nm2": 11.7, "shortest_distances_A": {"bicrystal": {"N–N": 2.7, "N–Ti": 2.0, "Ti–Ti": 2.69}, "bulk": {"N–N": 2.99, "N–Ti": 2.12, "Ti–Ti": 2.99}}}, "its_electrons": {"method": "r²SCAN", "percent_reflected_at_0.15_eV_below_the_Fermi_level_at_it_and_0.15_eV_above": [49, 48, 46], "least_and_most_Bader_charge_e": {"between_the_crystals": {"N": [-1.88, -1.6], "Ti": [1.44, 1.91]}, "in_the_lower_crystal": {"N": -1.83, "Ti": 1.83}}}, "structure": {"repeat_in_the_plane_A": [[2.9926, 0.0, 0.0], [0.0, 17.1912, 0.0]], "lower_crystal": {"fills_the_heights_below_A": 4.268, "vectors_A": [[-2.9926, 0.0, 0.0], [0.0, -17.1912, 0.0], [1.4963, 6.5118, 0.3684]], "atoms_A": [["Ti", 2.244, 9.637, 7.031], ["N", 2.244, 8.075, 10.346]]}, "atoms_between_A": [["N", 2.244, 7.031, 4.456], ["Ti", 0.748, 15.628, 4.456], ["N", 0.748, 13.544, 4.814], ["Ti", 2.244, 4.942, 4.812], ["N", 2.244, 2.863, 5.175], ["Ti", 0.748, 11.455, 5.174], ["N", 0.748, 9.371, 5.557], ["Ti", 2.244, 0.783, 5.545], ["N", 2.244, 15.889, 5.923], ["Ti", 0.748, 7.288, 5.935], ["N", 0.748, 5.209, 6.294], ["Ti", 2.244, 13.8, 6.28], ["N", 2.244, 11.714, 6.649], ["Ti", 0.748, 3.127, 6.641], ["N", 0.748, 1.04, 7.024], ["Ti", 2.244, 9.628, 7.028], ["Ti", 0.748, 16.147, 7.397], ["N", 2.244, 7.556, 7.416], ["N", 0.748, 14.067, 7.758], ["Ti", 2.244, 5.479, 7.779], ["N", 2.244, 3.377, 8.108], ["Ti", 0.748, 11.98, 8.117], ["Ti", 2.244, 1.287, 8.495], ["N", 0.748, 9.893, 8.519], ["N", 2.244, 16.418, 8.884], ["Ti", 0.748, 7.811, 8.884], ["Ti", 2.244, 14.353, 9.231], ["N", 0.748, 5.732, 9.254], ["N", 2.244, 12.232, 9.566], ["Ti", 0.748, 3.622, 9.581], ["N", 0.748, 1.551, 9.96], ["Ti", 2.244, 10.128, 10.009], ["Ti", 0.748, 16.699, 10.371], ["N", 2.244, 8.081, 10.408], ["N", 0.748, 14.61, 10.695], ["Ti", 2.244, 6.039, 10.727], ["N", 2.244, 3.876, 11.002], ["Ti", 0.748, 12.497, 11.026], ["N", 0.748, 10.418, 11.476], ["Ti", 2.244, 1.755, 11.507], ["N", 2.244, 16.956, 11.937], ["Ti", 0.748, 8.351, 11.967], ["Ti", 2.244, 14.923, 12.147], ["N", 0.748, 6.268, 12.195], ["N", 2.244, 12.764, 12.406], ["Ti", 0.748, 4.042, 12.435], ["N", 0.748, 2.046, 12.826], ["Ti", 2.244, 10.626, 12.868], ["Ti", 0.748, 0.112, 13.536], ["N", 2.244, 8.709, 13.585], ["Ti", 2.244, 6.577, 13.659], ["N", 0.748, 15.107, 13.668], ["N", 2.244, 4.398, 13.762], ["Ti", 0.748, 13.085, 13.777], ["Ti", 0.748, 4.489, 15.084], ["N", 2.244, 12.994, 15.099], ["N", 0.748, 6.512, 15.192], ["Ti", 2.244, 15.173, 15.202], ["N", 2.244, 0.113, 15.276], ["Ti", 0.748, 8.707, 15.325], ["Ti", 2.244, 2.03, 15.993], ["N", 0.748, 10.642, 16.035], ["Ti", 0.748, 12.638, 16.426], ["N", 2.244, 4.168, 16.455], ["N", 0.748, 14.863, 16.666], ["Ti", 2.244, 6.328, 16.714], ["Ti", 0.748, 16.947, 16.894], ["N", 2.244, 8.361, 16.924], ["Ti", 2.244, 10.351, 17.354], ["N", 0.748, 1.822, 17.385], ["Ti", 0.748, 3.901, 17.835], ["N", 2.244, 12.472, 17.859], ["Ti", 2.244, 14.634, 18.134], ["N", 0.748, 6.015, 18.166], ["N", 2.244, 16.677, 18.453], ["Ti", 0.748, 8.103, 18.489], ["Ti", 2.244, 1.533, 18.852], ["N", 0.748, 10.147, 18.901], ["Ti", 0.748, 12.218, 19.28], ["N", 2.244, 3.637, 19.295], ["N", 0.748, 14.327, 19.607], ["Ti", 2.244, 5.757, 19.629], ["Ti", 0.748, 16.407, 19.976], ["N", 2.244, 7.823, 19.977], ["N", 0.748, 1.297, 20.342], ["Ti", 2.244, 9.883, 20.366], ["Ti", 0.748, 3.384, 20.744], ["N", 2.244, 11.973, 20.752], ["Ti", 2.244, 14.075, 21.082], ["N", 0.748, 5.471, 21.103], ["N", 2.244, 16.151, 21.445], ["Ti", 0.748, 7.552, 21.464], ["N", 0.748, 9.636, 21.837], ["Ti", 2.244, 1.033, 21.833], ["N", 2.244, 3.118, 22.212], ["Ti", 0.748, 11.722, 22.22], ["N", 0.748, 13.805, 22.567], ["Ti", 2.244, 5.204, 22.581], ["N", 2.244, 7.294, 22.938], ["Ti", 0.748, 15.884, 22.925], ["N", 0.748, 0.776, 23.303], ["Ti", 2.244, 9.379, 23.316], ["N", 2.244, 11.459, 23.686], ["Ti", 0.748, 2.859, 23.687], ["N", 0.748, 4.949, 24.047], ["Ti", 2.244, 13.538, 24.048], ["N", 2.244, 15.627, 24.404], ["Ti", 0.748, 7.032, 24.404]], "upper_crystal": {"fills_the_heights_above_A": 24.593, "vectors_A": [[2.9926, 0.0, 0.0], [0.0, 17.1912, 0.0], [-1.4963, -6.5118, 0.3684]], "atoms_A": [["Ti", 0.748, 7.554, 21.461], ["N", 0.748, 9.117, 24.777]]}}, "notes_on_the_results": {"doubts": ["In the transmission's longer slab r²SCAN leaves a force of 0.24 eV/Å on a relaxed atom."]}, "run_times": ["r²SCAN relaxation between two leads, in our DFT code (184 atoms): 17 s on one H100.", "r²SCAN transmission in our DFT code (272 atoms): 100 s on one H100.", "PBEsol transmission in our DFT code (272 atoms): 82 s on one H100.", "LAK transmission in our DFT code (272 atoms): 115 s on one H100."]}